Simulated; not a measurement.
{"formula": "Mg3Pt5", "space_group": "Pbam", "property": "relaxed structure and formation energy", "method": {"name": "r²SCAN", "program": "our DFT code", "known_error": "On alloys and other crystals with few anions or none in our tests, it missed measured formation enthalpies by 0.05 eV per atom and volumes by 1.5% on average. Its competing phases and elements may have used any of our builds. Put on one zero, their energies agreed within 0.13 meV per atom in nine of ten, but about one magnetic run in fifty ended in another state."}, "notes": ["A learned potential took the relaxation's first steps, and DFT finished it. No distortion of lower symmetry was looked for, except any that an order of spins or orbitals brings, so the crystal may be unstable against one.", "The values with spin–orbit coupling rest on a further run, with no atom moved. All the others leave it out. In our tests on six compounds, our DFT code and VASP differed by 0.01 eV per atom on average in the coupling's effect on the formation energy.", "The hull is built from a list of measured and predicted phases of these elements, in the same method. Most of those were relaxed by a learned potential and then loosely by DFT, which in a few left the potential's cell as it was.", "In our tests the cohesive energies of 22 transition metals missed by 0.4 eV per atom on average, and a compound carries its elements' errors in proportion.", "The states at the Fermi level are averaged over about 0.1 eV.", "A label such as Mg1 counts that element's sites, in the structure's order.", "The formation energy is relative to hcp Mg and fcc Pt."], "structure": {"cell": {"a": 5.512, "b": 11.081, "c": 4.022}, "sites": [["Mg", "2a", 0, 0, 0], ["Mg", "4h", 0.2183, 0.365, 0.5], ["Pt", "2c", 0, 0.5, 0], ["Pt", "4g", 0.0237, 0.7534, 0], ["Pt", "4h", 0.2273, 0.1167, 0.5]], "relaxed_in": "r²SCAN", "before_relaxation": {"source": "a guess, made by putting other elements into another crystal's structure, and relaxing or resizing it with learned potentials", "space_group": "Pbam", "cell": {"a": 5.492, "b": 11.058, "c": 4.042}, "sites": [["Mg", "2a", 0, 0, 0], ["Mg", "4h", 0.2094, 0.3658, 0.5], ["Pt", "2c", 0, 0.5, 0], ["Pt", "4g", 0.0399, 0.7525, 0], ["Pt", "4h", 0.2151, 0.1163, 0.5]]}}, "values": {"formation_energy_eV_per_atom": -0.753, "energy_above_hull_meV_per_atom": 16, "cohesive_energy_eV_per_atom": 4.94, "band_gap_eV": 0.0, "states_at_fermi_level_per_eV_per_atom": 0.48, "unenhanced_sommerfeld_coefficient_mJ_per_K2_per_mol_of_atoms": 1.14, "density_g_per_cm3": 14.17, "volume_Å3_per_atom": 15.35, "magnetic_order": "none", "formation_energy_with_spin_orbit_eV_per_atom": -0.718, "band_gap_with_spin_orbit_eV": 0.0, "states_at_fermi_level_with_spin_orbit_per_eV_per_atom": 0.51, "dimensions_of_bonding": 3, "is_polar": false, "nearest_neighbours_Å": {"Mg–Pt": 2.7}, "neighbours": {"Mg1": "8 Pt (4 at 2.70, 2 at 2.74 and 2 at 2.76 Å) and 4 Mg at 2.95 Å [cuboctahedron]", "Mg2": "10 Pt at 2.71 to 2.81 Å and 2 Mg at 2.95 Å [cuboctahedron]", "Pt1": "6 Mg (2 at 2.76 and 4 at 2.78 Å) and 6 Pt (2 at 2.81 and 4 at 2.82 Å) [cuboctahedron]", "Pt2": "5 Mg (1 at 2.74, 2 at 2.75 and 2 at 2.76 Å) and 7 Pt at 2.76 to 2.87 Å [cuboctahedron]", "Pt3": "6 Mg at 2.70 to 2.81 Å and 6 Pt (2 at 2.82, 2 at 2.83 and 2 at 2.87 Å) [cuboctahedron]"}, "lowest_mixture_of_other_formulas": [{"formula": "MgPt3", "space_group": "Pm-3m", "share_of_atoms": 0.5, "formation_energy_eV_per_atom": -0.625, "structure_is_from": "the Materials Project"}, {"formula": "MgPt", "space_group": "P4/mmm", "share_of_atoms": 0.5, "formation_energy_eV_per_atom": -0.912, "structure_is_by_analogy": true}], "energy_above_that_mixture_meV_per_atom": 16}, "notes_on_the_results": {"notes": ["Another structure of this formula, one from Alexandria in space group Cmmm, lies 15 meV per atom below the crystal. That structure has a formation energy of −0.768 eV per atom and 15.3 Å³ per atom, and is listed with 8 atoms in its primitive cell. On its own mesh of k-points, that structure's gap is zero in r²SCAN.", "The relaxed crystal is itself among the listed phases, one built by analogy with a form of Mg₃Pd₅.", "No lower state came from starting with parallel spins."]}, "run_times": {"relaxation_and_ground_state": ["The learned potential PET-MAD, first guess at the structure, which DFT may not use (16 atoms): 14 s on 4 vCPUs (AMD EPYC).", "Our DFT code, r²SCAN single point, 2 runs (16 atoms): 20 s (40 k-points, spin-polarised) and 23 s (140 k-points, light settings) on 4 vCPUs (Intel Xeon).", "Our DFT code, r²SCAN single point, 3 runs (16 atoms): from 14 s to 21 s (both of those: 140 k-points, spin-polarised, light settings) on 16 vCPUs (Intel Xeon), summing to 51 s.", "Our DFT code, r²SCAN relaxation (16 atoms, 180 k-points, 5 steps): 22 s on 16 vCPUs (Intel Xeon).", "Our DFT code, r²SCAN single point with band energies (16 atoms, 180 k-points, bands at 179 k-points): 30 s on 16 vCPUs (Intel Xeon).", "Our DFT code, r²SCAN single point with density of states (16 atoms, 108 k-points, 864-point k-mesh for the density of states): 18 s on 16 vCPUs (Intel Xeon).", "Our DFT code, r²SCAN+SOC single point with density of states (16 atoms, 108 k-points, 864-point k-mesh for the density of states): 89 s on 16 vCPUs (Intel Xeon).", "Together these used 60 vCPU-minutes."]}}